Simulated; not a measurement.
{"formula": "SrGa2Si2O8", "space_group": "P2_1/c", "property": "lattice thermal conductivity", "of": {"temperature_K": 600}, "method": {"name": "the phonons' Boltzmann equation with three-phonon, four-phonon and isotope scattering, and wave-like tunnelling between branches, on forces from r²SCAN", "program": "The DFT code, phono3py 4.13 and FourPhonon 1.3, with our own scripts for the force constants", "known_error": "In our test of r²SCAN near 300 K on 44 crystals that are bonded in three dimensions, it lay typically 13% above single crystals' measured values and 50% above polycrystals', and one in ten was off by a factor of 2."}, "notes": ["The crystal is taken as perfectly ordered, and any mixing of its elements on one kind of site, as in a solid solution, would usually lower the conductivity, and greatly if their masses differ widely.", "The conductivity is a mean over directions, for the perfect lattice as it is at 0 K, whether or not that survives to this temperature.", "The force constants were fitted to the forces in 70 randomly displaced supercells, with Born charges found by perturbation theory with r²SCAN.", "The strongest bonds set the cubic forces' share, which says little of a loosely held atom.", "The carriers' medians are weighted by the heat that each mode carries, and that of the free path needn't be the product of the other two. These medians follow whichever modes still carry the heat, so more scattering can raise them.", "Branches are counted from the lowest at each wavevector.", "The phonons' mesh has 75 wavevectors, and a listed mode's share of the heat is that of all its equivalent wavevectors together. The modes nearest Γ also stand for the longer waves that the mesh misses, so their shares, and those of the lowest frequencies, depend on the mesh. The four-phonon rates are sampled at random, so the lifetime and share of a mode that is scattered mostly that way can be far off.", "Tunnelling between branches is in the conductivity, and is left out of the shares of the heat and of the medians.", "An element's sites are numbered in the order in which the structure lists them.", "Wavevectors q are in the reciprocal axes of the conventional cell.", "The remaining notes are on the crystal's structure and ground state.", "The gap in r²SCAN is typically 20 to 30% too narrow, by our tests."], "caution": "The crystal's structure or ground state is in some doubt; see the notes after the results.", "values": {"conductivity_W_per_m_K": 1.7, "conductivity_by_axis_W_per_m_K": {"a": 1.7, "b": 1.6, "c": 1.9}, "principal_conductivities_W_per_m_K": [1.6, 1.6, 2.0], "isotopically_pure_conductivity_W_per_m_K": 1.7, "conductivity_in_100_nm_grains_W_per_m_K": 1.4, "conductivity_by_axis_within_one_100_nm_grain_W_per_m_K": {"a": 1.5, "b": 1.4, "c": 1.5}, "frequency_below_which_heat_is_carried_in_100_nm_grains_cm-1": {"50%": 49, "90%": 165}, "percent_of_heat_by_the_lowest_three_branches_in_100_nm_grains": 71, "lattice_thermal_diffusivity_mm2_per_s": 0.66, "isochoric_heat_capacity_MJ_per_m3_K": 2.63, "heat_carriers": {"median_free_path_nm": 17, "median_speed_km_per_s": 2.7, "median_lifetime_ps": 5.9, "percent_of_heat_capacity_that_carries_half_the_heat": 0.37}, "frequency_below_which_heat_is_carried_cm-1": {"50%": 45, "90%": 141}, "percent_of_heat_by_frequency_cm-1": {"0 to 25": 9, "25 to 50": 51, "50 to 75": 19, "75 to 100": 6, "100 to 125": 4, "125 to 150": 2, "150 to 175": 3, "175 to 200": 1, "200 to 225": 1, "over 225": 4}, "percent_of_heat_by_branch": {"1": 31, "2": 37, "3": 10, "4": 2, "5": 1, "6": 1, "7 to 156": 19}, "modes_that_carry_the_most_heat": [{"branch": 2, "at": "q = (0, 0, 1/5)", "equivalent_wavevectors": 2, "frequency_cm-1": 27, "speed_km_per_s": 3.5, "lifetime_ps": 47, "percent_of_heat": 10.0}, {"branch": 1, "at": "q = (0, 0, 1/5)", "equivalent_wavevectors": 2, "frequency_cm-1": 21, "speed_km_per_s": 2.8, "lifetime_ps": 38, "percent_of_heat": 5.3}, {"branch": 2, "at": "q = (0, 1/3, 0)", "equivalent_wavevectors": 2, "frequency_cm-1": 41, "speed_km_per_s": 3.2, "lifetime_ps": 13, "percent_of_heat": 4.5}, {"branch": 1, "at": "q = (1/5, 0, 0)", "equivalent_wavevectors": 2, "frequency_cm-1": 22, "speed_km_per_s": 2.8, "lifetime_ps": 28, "percent_of_heat": 4.2}, {"branch": 2, "at": "q = (1/5, 0, 0)", "equivalent_wavevectors": 2, "frequency_cm-1": 26, "speed_km_per_s": 3.3, "lifetime_ps": 14, "percent_of_heat": 3.0}, {"branch": 2, "at": "q = (1/5, 1/3, 0)", "equivalent_wavevectors": 4, "frequency_cm-1": 45, "speed_km_per_s": 2.7, "lifetime_ps": 8.1, "percent_of_heat": 2.8}, {"branch": 3, "at": "q = (1/5, 0, 0)", "equivalent_wavevectors": 2, "frequency_cm-1": 45, "speed_km_per_s": 5.3, "lifetime_ps": 5.0, "percent_of_heat": 2.7}, {"branch": 1, "at": "q = (0, 1/3, 1/5)", "equivalent_wavevectors": 4, "frequency_cm-1": 41, "speed_km_per_s": 3.0, "lifetime_ps": 6.1, "percent_of_heat": 2.6}], "heat_capacity_weighted_anharmonic_linewidth_percent_of_frequency": 3.7, "cubic_forces_at_classical_thermal_displacements_percent_of_harmonic": 20, "four_phonon_percent_of_heat_carrying_phonons_scattering": 17, "tunnelling_percent_of_conductivity": 30}, "structure": {"cell": {"a": 8.406, "b": 9.512, "c": 9.01, "beta": 90.72}, "sites": [["Sr", "4e", 0.2484, 0.0865, 0.1113], ["Ga", "4e", 0.0731, 0.6902, 0.0534], ["Ga", "4e", 0.4305, 0.0747, 0.7282], ["Si", "4e", 0.0595, 0.0817, 0.7435], ["Si", "4e", 0.4463, 0.7008, 0.062], ["O", "4e", 0.0115, 0.0689, 0.3098], ["O", "4e", 0.0593, 0.6285, 0.6232], ["O", "4e", 0.0635, 0.1932, 0.6074], ["O", "4e", 0.2365, 0.0741, 0.8197], ["O", "4e", 0.2747, 0.6441, 0.0067], ["O", "4e", 0.4261, 0.1965, 0.5727], ["O", "4e", 0.4382, 0.6363, 0.6193], ["O", "4e", 0.4842, 0.0985, 0.3058]], "relaxed_in": "r²SCAN", "starting_structure": "a calculated one from the Materials Project"}, "ground_state": {"method": "r²SCAN", "program": "dft", "energy_above_hull_meV_per_atom": 0, "magnetic_order": "none"}, "notes_on_the_results": {"notes": ["The direction of the lowest principal value lies along b.", "The conductivity would be 17% higher without four-phonon scattering, and unchanged in the relaxation-time approximation.", "Our own correction for the longest sound waves, which phono3py's mesh samples poorly, gives 14% of the conductivity.", "The grains' walls are taken to scatter every phonon. The conductivity in grains includes 0.52 W/(m K) of tunnelling, which was calculated again with the walls' scattering added to the modes' widths. The values by axis within one grain include tunnelling.", "Tunnelling isn't calculated again for the mean values without four-phonon scattering and with one isotope of each element, but is held at 0.52 W/(m K).", "By the fitted force constants, the lowest optical mode at Γ is 64 cm⁻¹, moving the atoms mostly along c, with 47% of its kinetic energy on O (16% on O2), 36% on Ga (20% on Ga2 and 16% on Ga1) and 12% on Si; and the lowest mode of the waves that double the cell, at q = (0, 0, 1/2), is 49 cm⁻¹, moving the atoms mostly along a, with 33% of its kinetic energy on Ga (19% on Ga2 and 14% on Ga1), 29% on O, 26% on Sr and 12% on Si. A mode can be low because its atoms are heavy, so these shares needn't show which atom is held most loosely.", "A separate calculation of its harmonic spectrum, by frozen waves, found no imaginary mode at its own wavevectors.", "The remaining notes are on the crystal's structure and ground state.", "Learned potentials relaxed some other structures of this formula and put them higher, and DFT didn't calculate them, so one may still be lower."]}, "run_times": {"this_property": ["Drawing of randomly displaced supercells: 11 s on 4 vCPUs (AMD EPYC).", "r²SCAN single point, 74 runs: from 11 s (156 atoms, 1 k-point) to 83 s (260 atoms, 4 k-points) on 16 vCPUs (AMD EPYC), summing to 38 min.", "r²SCAN DFPT permittivity and Born charges with their ground state (52 atoms, 16 k-points, further k-points of its own for the field's response): 47 s on 16 vCPUs (AMD EPYC).", "phono3py and FourPhonon, phonon Boltzmann transport with three-phonon scattering and randomly sampled four-phonon processes, after a fit of force constants to given forces (52 atoms, 75 three-phonon q-points): 36 min on 16 vCPUs (AMD EPYC).", "Together these used 20 vCPU-hours."]}}